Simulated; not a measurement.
{"formula": "AgMoTeO6", "space_group": "P-31c", "property": "magnetic ground state among collinear orders", "method": {"name": "r²SCAN", "program": "dft", "known_error": "On insulators without a U in our tests, it told rightly whether a magnet has a net moment or is an antiferromagnet in 124 of 135, missed measured ordered moments by 0.4 μB on average, and gave an order to 9 of 22 that really have none. Its competing phases and elements may have used one too. Put on one zero, their energies agreed within 0.13 meV per atom in nine of ten, but about one magnetic run in fifty ended in another state."}, "notes": ["The moments are spins alone, and a site's is that within a sphere whose radius is about 0.4 of its atom's shortest bond. That holds only a third to three quarters of a 4d or 5d ion's spin.", "The values with spin–orbit coupling rest on a further run, with no atom moved and the spins started along c. All the others leave it out."], "caution": "Some of these results are doubtful; see the notes after them.", "structure": {"cell": {"a": 5.282, "c": 10.011}, "sites": [["Ag", "2b", 0, 0, 0], ["Mo", "2c", "1/3", "2/3", 0.25], ["Te", "2d", "2/3", "1/3", 0.25], ["O", "12i", 0.0016, 0.391, 0.6415]], "relaxed_in": "r²SCAN", "starting_structure": "a calculated one from the Alexandria database"}, "values": {"magnetic_order": "antiferromagnetic", "kind_of_order_is_decided_in_this_method": false, "net_moment_μB_per_formula_unit": 0.0, "site_moments_μB": {"Mo": [0.42, -0.42]}, "with_spin_orbit": {"sizes_of_spin_moments_μB": {"Mo": 0.42}}, "without_it_on_the_same_k_points": {"sizes_of_spin_moments_μB": {"Mo": 0.42}}, "list_of_orders": [{"order": "the ground state's order (spins opposed in 2/3 of the Mo–Mo pairs at 5.28 Å and 2/3 at 5.86 Å)", "energy_meV_per_magnetic_atom": -36}, {"order": "spins opposed in 2/3 of the Mo–Mo pairs at 5.28 Å and 1/3 at 5.86 Å", "energy_meV_per_magnetic_atom": -36}, {"order": "spins opposed in none of the Mo–Mo pairs at 5.28 Å and all at 5.86 Å", "energy_meV_per_magnetic_atom": -0.2}, {"order": "spins opposed in none of the Mo–Mo pairs at 5.28 Å and half at 5.86 Å", "energy_meV_per_magnetic_atom": -0.1}, {"order": "parallel spins", "energy_meV_per_magnetic_atom": 0}]}, "ground_state": {"method": "r²SCAN", "program": "dft", "energy_above_hull_meV_per_atom": 118}, "notes_on_the_results": {"notes": ["By their coarse meshes of k-points, the list's energies can be several meV off.", "The magnetic order is undecided, since the states that were compared may fill their orbitals differently. The values are for the one that ends lowest. Spins are opposed in 2/3 of the Mo–Mo pairs at 5.28 Å and in 2/3 at 5.86 Å. The spins form alternating (110) layers, 2.6 Å apart.", "This is the lowest state found from eight collinear starts. The list's distances and energies, per Mo, are from rougher runs with fewer k-points, on the structure relaxed from parallel spins. With the two compared states relaxed and with the full k-points, this state lies 41 meV per Mo below parallel spins. The list leaves out the state without moments, which lies at +85. In the list, the states at −0.2, −0.1 and 0 are metals.", "This order drops a symmetry axis through the Mo ions, whose partly filled d level can then take a filling of its orbitals that parallel spins may have missed. So its difference from parallel spins may not be a coupling of the spins, and the order is in doubt.", "In its magnetic order, a distortion shifts atoms by up to 0.02 Å, which is averaged out in the structure that is given.", "Without a U, the gap in r²SCAN of a compound with moments on an open d shell can be several times too narrow."]}}